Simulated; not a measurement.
{"formula": "ZnGaAlTe2Se2", "space_group": "P1", "property": "Raman spectrum", "method": {"name": "harmonic modes at Γ, from force constants by displacements in r²SCAN+rVV10, and Born charges and Raman tensors by perturbation theory in r²SCAN, with Placzek's formula for a powder's areas at 532 nm and 300 K, off resonance", "program": "The DFT code, with our own scripts for the modes, their symmetries and their areas", "known_error": "In our tests on 40 insulators, half of 110 measured Raman lines were met within 1.4%, and nine in ten within 7%; the line of largest area was the one that is measured strongest in 8 of 10 crystals (whose spectra we took from memory), and no efficiency was set against a measured one."}, "notes": ["Strongest means of largest area. Widths aren't calculated, and a narrow line may stand taller.", "Only a few kinds of bond are examined in naming a mode's motion, so it may also stretch others.", "Stability away from Γ wasn't calculated.", "The values leave out spin–orbit coupling.", "The remaining notes are on the crystal's structure and ground state.", "The gap in r²SCAN+rVV10 is typically 20 to 30% too narrow, by our tests.", "With spin–orbit coupling a gap in r²SCAN+rVV10 is usually too narrow, so it needn't be nearer the real one than the gap without."], "caution": "Some of these results are doubtful; see the notes after them.", "values": {"lines_allowed_by_symmetry": 18, "strongest_line_cm-1": 123, "strongest_line_percent_of_area": 56, "strongest_line_efficiency_1e-9_per_cm_per_sr": 4400, "total_efficiency_1e-9_per_cm_per_sr": 7900, "lines": [{"frequency_cm-1": 70, "symmetry": "A", "area_percent_of_strongest": 3, "kinetic_energy_and_motion": "Te 50%, Zn 21%, Se 18%"}, {"frequency_cm-1": 72, "symmetry": "A", "area_percent_of_strongest": 5, "kinetic_energy_and_motion": "Te 38%, Se 26%, Zn 25%"}, {"frequency_cm-1": 90, "symmetry": "A", "area_percent_of_strongest": 2, "kinetic_energy_and_motion": "Te 43%, Zn 29%, Se 16%"}, {"frequency_cm-1": 97, "symmetry": "A", "area_percent_of_strongest": 18, "kinetic_energy_and_motion": "Te 54%, Se 19%"}, {"frequency_cm-1": 98, "symmetry": "A", "area_percent_of_strongest": 5, "kinetic_energy_and_motion": "Se 37%, Te 30%, Ga 19%"}, {"frequency_cm-1": 112, "symmetry": "A", "area_percent_of_strongest": 13, "kinetic_energy_and_motion": "Se 54%, Ga 22%, Te 20%"}, {"frequency_cm-1": 123, "symmetry": "A", "area_percent_of_strongest": 100, "kinetic_energy_and_motion": "Se 59%, Te 39%"}, {"frequency_cm-1": 158, "symmetry": "A", "area_percent_of_strongest": 8, "kinetic_energy_and_motion": "Te 54%, Se 32%"}, {"frequency_cm-1": 175, "symmetry": "A", "area_percent_of_strongest": 5, "kinetic_energy_and_motion": "Te 39%, Se 33%, Zn 24%"}, {"frequency_cm-1": 178, "symmetry": "A", "area_percent_of_strongest": 2, "kinetic_energy_and_motion": "Zn 37%, Te 33%, Se 25%"}, {"frequency_cm-1": 186, "symmetry": "A", "area_percent_of_strongest": 6, "kinetic_energy_and_motion": "Zn 47%, Se 45%"}, {"frequency_cm-1": 200, "symmetry": "A", "area_percent_of_strongest": 2, "kinetic_energy_and_motion": "Ga 55%, Te 28%"}, {"frequency_cm-1": 206, "symmetry": "A", "area_percent_of_strongest": 4, "kinetic_energy_and_motion": "Zn 43%, Se 38%"}, {"frequency_cm-1": 226, "symmetry": "A", "area_percent_of_strongest": "<1", "kinetic_energy_and_motion": "Ga 58%, Se 34%; stretches Ga–Se"}, {"frequency_cm-1": 231, "symmetry": "A", "area_percent_of_strongest": "<1", "kinetic_energy_and_motion": "Ga 56%, Se 41%; stretches Ga–Se"}, {"frequency_cm-1": 314, "symmetry": "A", "area_percent_of_strongest": 1, "kinetic_energy_and_motion": "Al 86%"}, {"frequency_cm-1": 324, "symmetry": "A", "area_percent_of_strongest": 2, "kinetic_energy_and_motion": "Al 84%; stretches Al–Se"}, {"frequency_cm-1": 356, "symmetry": "A", "area_percent_of_strongest": "<1", "kinetic_energy_and_motion": "Al 82%; stretches Al–Se"}], "optical_modes_by_where_symmetry_allows_them": {"Raman and infrared": "18A"}, "mean_electronic_permittivity": 7.26}, "structure": {"cell": {"a": 5.723, "b": 5.797, "c": 6.937, "alpha": 113.61, "beta": 113.95, "gamma": 90.07}, "sites": [["Zn", "1a", 0, 0, 0], ["Ga", "1a", 0.2709, 0.7668, 0.4972], ["Al", "1a", 0.4984, 0.5383, 0.9952], ["Te", "1a", 0.1018, 0.1502, 0.7266], ["Te", "1a", 0.8674, 0.3909, 0.2687], ["Se", "1a", 0.3927, 0.8989, 0.2526], ["Se", "1a", 0.6297, 0.6305, 0.741]], "relaxed_in": "r²SCAN+rVV10", "starting_structure": "a calculated one from the Open Quantum Materials Database"}, "ground_state": {"method": "r²SCAN+rVV10", "program": "dft", "energy_above_hull_meV_per_atom": 45, "magnetic_order": "none"}, "notes_on_the_results": {"notes": ["In the vibration at 123 cm⁻¹, with the largest move of an atom taken as 0.1 Å, the first-order changes of length include +0.02 Å for Al–Se (2.41 Å long), +0.03 Å for Ga–Se (2.44 Å long), +0.03 Å for Zn–Se (2.47 Å long), +0.04 Å for Ga–Te (2.61 to 2.62 Å long), +0.02 Å for Al–Te (2.62 Å long) and +0.03 to +0.04 Å for Zn–Te (2.63 to 2.64 Å long).", "For the three strongest lines, the sites with at least 15% of the kinetic energy are: Se2 (31%), Se1 (28%), Te2 (20%) and Te1 (19%) in the A line at 123 cm⁻¹; Te2 (33%) and Te1 (20%) in the A line at 97 cm⁻¹; Se2 (28%), Se1 (27%) and Ga (22%) in the A line at 112 cm⁻¹. An element's sites are numbered in the structure's order.", "With a least direct gap of only 2.13 eV in r²SCAN+rVV10, the Raman strengths are rough, and in our test a gap of 1.2 eV gave ZnO the wrong strongest line. They grow fast as a gap narrows, so any error in the gap shows in them, and a laser of 2.33 eV that is near the real gap, or above it, gives other strengths, by resonance.", "Polar modes are given at their transverse frequencies, with only the Raman area that is scattered within about 15 cm⁻¹ of those. Their longitudinal and oblique waves scatter at other frequencies, up to 371 cm⁻¹, and are left out of the lines, the total and the shares."]}, "run_times": {"this_property": ["r²SCAN+rVV10 finite-difference Γ-point phonons with their ground state (7 atoms, 96 k-points): 3.1 min on 16 vCPUs (Intel Xeon).", "r²SCAN DFPT permittivity and Born charges with their ground state (7 atoms, 96 k-points, further k-points of its own for the field's response): 99 s on 16 vCPUs (Intel Xeon).", "r²SCAN DFPT Raman tensors and χ⁽²⁾ with their ground state (7 atoms, 4×4×4 k-mesh, 294-point k-mesh for the density and further k-points of its own for the field's response): 21 min on 16 vCPUs (Intel Xeon).", "Together these used 6.9 vCPU-hours."]}}